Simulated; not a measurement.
{"formula": "MgS", "space_group": "Fm-3m", "property": "vacancy", "of": {"defect": "Mg vacancy", "charge": 0}, "method": {"name": "r²SCAN supercell, relaxed in a fixed cell", "program": "dft", "known_error": "In 25 pure metals the vacancy's energy was 0.3 eV from the measured one on average and up to 1.1 eV off, and five vacancies other than O's in compounds with a gap were 0.2 to 1.1 eV too low; no alloy or metallic compound was checked, and of magnetic compounds only two oxides, whose O vacancies were 0.3 and 0.9 eV too high."}, "notes": ["It is in a supercell of 64 atoms that repeats every 10.4 Å.", "In the compound the chemical potential of Mg is at most its element's, and wherever it is lower, the vacancy costs less by as much.", "A hybrid might put the form with bonded anions lowest, since a functional without exact exchange favours holes that are spread out. HSE with 34.5% exact exchange and spin–orbit coupling puts the Te–Te pair of CdTe's Cd vacancy 0.52 eV under the tetrahedral form (Kavanagh et al., arXiv:2103.00984).", "This functional tends to spread holes that may really be localised, with a distortion and a deep level, and no starting structure was made to localise a single one.", "Only the neutral defect was calculated, though in a crystal with a gap a charged one may cost less.", "The remaining notes are on the crystal's structure and ground state.", "The gap in r²SCAN is typically 20 to 30% too narrow, by our tests."], "caution": "The crystal's structure or ground state is in some doubt; see the notes after the results.", "values": {"formation_energy_with_its_atom_put_in_its_element_eV": 6.0, "the_same_with_no_atom_moved_eV": 6.39, "element_as": "hcp Mg (space group P6_3/mmc)", "change_of_net_moment_muB": 0.0}, "structure": {"cell": {"a": 5.204}, "sites": [["Mg", "4a", 0, 0, 0], ["S", "4b", 0.5, 0.5, 0.5]], "relaxed_in": "r²SCAN", "starting_structure": "a measured one from the Crystallography Open Database"}, "ground_state": {"method": "r²SCAN", "program": "dft", "energy_above_hull_meV_per_atom": 0, "magnetic_order": "none"}, "notes_on_the_results": {"notes": ["Relaxing moves the nearest atoms: 6 S by 0.09 Å outwards.", "The crystal's gap in r²SCAN is 3.46 eV, and the vacancy leaves 2.0 holes in the valence band or near it. Electrons or holes crowd the band of so small a cell, and an estimate of that, 0.07 eV, has been taken off the energy.", "A learned potential (PET-OMat) gave DFT its first guess, and found no other low minimum by pushing the atoms around this vacancy. A further starting structure for DFT had a new bond between two of the vacancy's anions. That gave no clearly lower form. Also relaxed: the same site from a starting structure with bonded anions, 0.19 eV higher (its largest move is S's 0.78 Å and its shortest new contact is S–S at 2.15 Å).", "The remaining notes are on the crystal's structure and ground state.", "Learned potentials relaxed some other structures of this formula and put them higher, and DFT didn't calculate them, so one may still be lower."]}, "run_times": {"this_property": ["The learned potential PET-OMat, relaxations of a supercell with a vacancy (63 atoms, 1 defect position): 23 s on 16 vCPUs (Intel Xeon).", "r²SCAN relaxation in a fixed cell, 3 runs (4 k-points): from 10 s (63 atoms, 3 steps) to 24 s (63 atoms, 10 steps) on 16 vCPUs (AMD EPYC), summing to 46 s.", "r²SCAN single point, 5 runs: from 3 s (2 atoms, 864 k-points) to 38 s (63 atoms, 4 k-points, spin-polarised) on 4 vCPUs (AMD EPYC), summing to 95 s.", "r²SCAN single point, 3 runs (63 atoms): from 13 s (3×3×3 k-mesh) to 19 s (4 k-points, spin-polarised) on 16 vCPUs (AMD EPYC), summing to 50 s.", "Together these used 38 vCPU-minutes.", "Its runs, timed or not, include those on the perfect crystal, but not any shared ones behind its element's energy."]}}